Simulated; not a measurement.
{"formula": "AgBiSeF2", "space_group": "Cmcm", "property": "electric field gradients and quadrupole couplings", "method": {"name": "r²SCAN", "program": "dft", "known_error": "In our tests on 74 crystals, 83 quadrupole couplings of various elements lay typically 10% from the measured ones, and within 25% four times in five, though small ones can be far off."}, "notes": ["The gradients are for atoms at rest. Vzz is the tensor's principal value of largest size. A coupling is the size of eQVzz/h, for the isotope's tabulated quadrupole moment Q (Stone, IAEA, INDC(NDS)-0833, 2021, and for Bi arXiv:2503.19488). The gradients are calculated with harder PAW data than usual, which can change the gradients at elements other than Bi by about a tenth.", "Spin–orbit coupling is left out, which can move the gradients at and beside Bi. In our tests it moved some heavy elements' by next to nothing, and Bi's in Bi₂Se₃ by over half.", "The remaining notes are on the crystal's structure and ground state.", "r²SCAN puts Cu's and Ag's filled d levels too high, so such a compound's gap is typically 1 to 2 eV too narrow, and can close.", "With spin–orbit coupling a gap in r²SCAN is usually too narrow, so it needn't be nearer the real one than the gap without."], "caution": "Some of these results are doubtful; see the notes after them.", "structure": {"cell": {"a": 3.932, "b": 15.316, "c": 7.216}, "sites": [["Ag", "4a", 0, 0, 0], ["Bi", "4c", 0, 0.2597, 0.25], ["Se", "4c", 0, 0.8921, 0.25], ["F", "8f", 0, 0.3001, 0.5636]], "relaxed_in": "r²SCAN", "starting_structure": "a calculated one from the Open Quantum Materials Database"}, "values": {"sites": {"Ag": {"Vzz_1e21_V_per_m2": -22.2, "asymmetry": 0.0}, "Bi": {"Vzz_1e21_V_per_m2": -39.1, "asymmetry": 0.97, "Vzz_axis": "along b", "isotope": "209Bi", "quadrupole_coupling_size_MHz": 399, "highest_NQR_line_MHz": 61.1}, "Se": {"Vzz_1e21_V_per_m2": 8.67, "asymmetry": 0.93}, "F": {"Vzz_1e21_V_per_m2": 4.41, "asymmetry": 0.9}}}, "ground_state": {"method": "r²SCAN", "program": "dft", "energy_above_hull_meV_per_atom": 104, "magnetic_order": "none"}, "notes_on_the_results": {"notes": ["By Löwdin's projections, Bi's p orbital along the axis of Vzz holds 0.66 electrons, and the two across it 0.49 each on average. These counts move charge from anions to cations, so they compare only between sites with like neighbours, and to about 0.03 electron. In our tests an imbalance of under 0.2 electron followed the gradient poorly.", "Where the asymmetry is near 1, Vzz's sign and axis say little."]}, "run_times": {"this_property": ["r²SCAN single point with electric field gradients (10 atoms, 200 k-points, 800 eV cutoff): 46 s on 4 vCPUs (AMD EPYC).", "r²SCAN single point (10 atoms, 200 k-points): 21 s on 4 vCPUs (AMD EPYC).", "Together these used 4.5 vCPU-minutes."]}}